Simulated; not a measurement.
{"formula": "SrAl2GeO6", "space_group": "C2/c", "property": "phonon spectrum", "method": {"name": "harmonic phonons by finite displacements in r²SCAN", "program": "The DFT code for the forces and phonopy 4.13 for the interpolation, with our own scripts for the force constants and sums", "known_error": "In our tests of r²SCAN on insulators without moments, the highest optical frequency at Γ, without any longitudinal shift, was typically 1.3% from the measured one (91 crystals) and the entropy at 298 K 1.2% (62), with nine in ten within about 6 and 4%, but one soft polar mode was 30% too low."}, "notes": ["The force constants are from frozen waves at 6 distinct wavevectors, on a superlattice that is at least 11 Å across.", "The LO–TO splitting is from Born charges and ε∞ found by perturbation theory with r²SCAN.", "The optical frequencies at Γ are without the shift of the longitudinal modes.", "The sums over the modes are given whether or not the crystal survives to each temperature, and leave out anharmonicity and thermal expansion.", "An instability between the calculated wavevectors could be missed, as could a weak one to a uniform strain.", "The Debye temperature is that of a Debye spectrum with the same mean frequency, and can lie far from the usual one, which rests on the sound waves.", "The dispersion's lines are in the reciprocal axes of the conventional cell, and run from Γ up to the wave that doubles the primitive cell. A point with * is interpolated, which is least sure for the lowest branches, and can make a real mode imaginary. At ζ = 0 the longitudinal modes have their shift for that direction.", "Wavevectors q are in the reciprocal axes of the conventional cell. After ≡ comes the shortest equivalent one.", "The remaining notes are on the crystal's structure and ground state.", "The gap in r²SCAN is typically 20 to 30% too narrow, by our tests."], "values": {"has_imaginary_modes": false, "highest_frequency_cm-1": 958, "optical_frequencies_at_gamma_cm-1": [82, 83, 89, 96, 101, 109, 118, 133, 137, 142, 145, 183, 207, 212, 216, 225, 236, 242, 256, 291, 291, 296, 311, 323, 332, 337, 340, 356, 364, 383, 391, 403, 430, 463, 498, 513, 539, 554, 560, 585, 601, 614, 641, 655, 660, 797, 808, 827, 827, 835, 839, 860, 873, 890, 904, 918, 928], "highest_longitudinal_frequency_at_gamma_cm-1": 958, "frequencies_at_zone_boundary_cm-1": {"q = (1, 0, 0) ≡ (0, 1, 0)": [39, 53, 65, 86, 88, 97, 100, 100, 114, 139, 143, 145, 148, 187, 189, 201, 211, 213, 214, 233, 244, 253, 271, 276, 301, 316, 322, 330, 332, 360, 373, 377, 387, 398, 417, 418, 466, 477, 519, 543, 555, 572, 600, 608, 619, 627, 653, 666, 800, 812, 822, 828, 860, 861, 882, 888, 892, 893, 932, 945], "q = (1/2, 1/2, 0)": [40, 53, 63, 83, 88, 90, 105, 107, 111, 112, 123, 138, 162, 163, 172, 191, 217, 218, 226, 231, 254, 271, 280, 290, 298, 300, 323, 336, 338, 347, 365, 379, 383, 390, 414, 431, 472, 484, 530, 531, 551, 564, 592, 607, 616, 637, 648, 680, 808, 811, 824, 832, 837, 853, 881, 887, 890, 919, 929, 936], "q = (1/2, 1/2, 1/2)": [56, 71, 75, 89, 89, 92, 110, 115, 138, 145, 151, 174, 174, 181, 191, 202, 207, 237, 240, 248, 252, 264, 275, 284, 285, 293, 303, 316, 340, 350, 366, 379, 395, 396, 410, 424, 463, 481, 489, 494, 557, 573, 580, 591, 631, 642, 673, 684, 800, 811, 827, 828, 853, 858, 891, 896, 900, 904, 915, 934], "q = (0, 0, 1/2)": [67, 67, 73, 73, 96, 96, 109, 109, 125, 125, 162, 162, 188, 188, 207, 207, 224, 224, 252, 252, 257, 257, 276, 276, 284, 284, 309, 309, 337, 337, 360, 360, 398, 398, 425, 425, 470, 470, 495, 495, 558, 558, 608, 608, 629, 629, 676, 676, 807, 807, 819, 819, 860, 860, 888, 888, 914, 914, 924, 924], "q = (1, 0, 1/2)": [73, 73, 87, 87, 89, 89, 119, 119, 137, 137, 158, 158, 174, 174, 195, 195, 209, 209, 232, 232, 274, 274, 288, 288, 291, 291, 324, 324, 330, 330, 389, 389, 392, 392, 409, 409, 474, 474, 500, 500, 562, 562, 580, 580, 615, 615, 698, 698, 815, 815, 828, 828, 852, 852, 886, 886, 900, 900, 927, 927]}, "dispersion_cm-1": {"(ζ, 0, 0)": {"ζ = 0": [0, 0, 0, 82, 89, 94, 96, 101, 109, 118, 133, 140, 145, 145, 183, 207, 212, 216, 225, 236, 242, 256, 291, 296, 311, 316, 323, 337, 340, 355, 356, 364, 388, 391, 403, 430, 469, 498, 513, 539, 554, 562, 585, 601, 614, 641, 660, 682, 797, 827, 827, 828, 835, 860, 873, 890, 897, 918, 928, 930], "ζ = 1/2*": [45, 63, 77, 81, 83, 88, 95, 96, 110, 121, 134, 145, 151, 163, 167, 190, 209, 221, 223, 232, 250, 276, 278, 297, 300, 322, 323, 328, 335, 349, 360, 376, 377, 387, 418, 424, 473, 492, 516, 543, 544, 571, 590, 607, 614, 639, 647, 683, 811, 811, 824, 828, 840, 860, 879, 888, 888, 917, 929, 936], "ζ = 1": [39, 53, 65, 86, 88, 97, 100, 100, 114, 139, 143, 145, 148, 187, 189, 201, 211, 213, 214, 233, 244, 253, 271, 276, 301, 316, 322, 330, 332, 360, 373, 377, 387, 398, 417, 418, 466, 477, 519, 543, 555, 572, 600, 608, 619, 627, 653, 666, 800, 812, 822, 828, 860, 861, 882, 888, 892, 893, 932, 945]}, "(0, ζ, 0)": {"ζ = 0": [0, 0, 0, 82, 83, 89, 96, 101, 118, 133, 133, 137, 142, 145, 183, 207, 216, 218, 225, 242, 243, 256, 291, 291, 296, 311, 323, 332, 340, 350, 364, 383, 386, 403, 403, 430, 463, 498, 539, 539, 554, 560, 585, 603, 614, 641, 655, 660, 797, 808, 827, 835, 839, 860, 869, 890, 904, 918, 919, 937], "ζ = 1/2*": [28, 52, 63, 65, 81, 96, 97, 100, 121, 127, 129, 143, 147, 167, 188, 203, 213, 217, 226, 245, 247, 252, 258, 282, 302, 321, 322, 332, 350, 356, 357, 381, 385, 400, 410, 427, 465, 482, 535, 542, 554, 562, 594, 606, 617, 635, 654, 663, 798, 809, 825, 831, 846, 862, 874, 889, 900, 906, 928, 941], "ζ = 1": [39, 53, 65, 86, 88, 97, 100, 100, 114, 139, 143, 145, 148, 187, 189, 201, 211, 213, 214, 233, 244, 253, 271, 276, 301, 316, 322, 330, 332, 360, 373, 377, 387, 398, 417, 418, 466, 477, 519, 543, 555, 572, 600, 608, 619, 627, 653, 666, 800, 812, 822, 828, 860, 861, 882, 888, 892, 893, 932, 945]}, "(0, 0, ζ)": {"ζ = 0": [0, 0, 0, 82, 84, 89, 96, 101, 109, 118, 133, 137, 145, 154, 183, 211, 212, 216, 225, 236, 244, 256, 291, 296, 304, 311, 323, 332, 337, 340, 356, 364, 391, 403, 412, 430, 478, 498, 513, 539, 554, 582, 585, 601, 614, 641, 659, 660, 797, 808, 827, 827, 835, 860, 873, 890, 893, 918, 928, 954], "ζ = 1/4*": [41, 56, 62, 80, 91, 94, 102, 111, 126, 134, 145, 148, 162, 173, 195, 207, 212, 219, 228, 238, 245, 256, 277, 278, 297, 303, 318, 325, 333, 350, 354, 374, 393, 398, 419, 431, 481, 493, 493, 503, 552, 569, 593, 620, 626, 634, 653, 678, 799, 811, 819, 827, 846, 861, 882, 892, 893, 917, 926, 944], "ζ = 1/2": [67, 67, 73, 73, 96, 96, 109, 109, 125, 125, 162, 162, 188, 188, 207, 207, 224, 224, 252, 252, 257, 257, 276, 276, 284, 284, 309, 309, 337, 337, 360, 360, 398, 398, 425, 425, 470, 470, 495, 495, 558, 558, 608, 608, 629, 629, 676, 676, 807, 807, 819, 819, 860, 860, 888, 888, 914, 914, 924, 924]}}, "density_of_states": {"bin_width_cm-1": 50, "percent_of_modes": [1, 9, 8, 7, 9, 7, 8, 7, 4, 4, 3, 5, 5, 3, 0, 0, 7, 7, 5, 0]}, "mean_frequency_cm-1": 425, "mean_frequency_by_element_cm-1": {"Sr": 123, "Al": 482, "Ge": 303, "O": 477}, "debye_temperature_of_the_mean_frequency_K": 816, "widest_gap_cm-1": 94, "branch_groups": [{"branches": 36, "range_cm-1": [0, 433], "kinetic_energy_percent": {"O": 56, "Sr": 17, "Al": 15, "Ge": 13}}, {"branches": 12, "range_cm-1": [454, 703], "kinetic_energy_percent": {"O": 50, "Al": 42}}, {"branches": 12, "range_cm-1": [797, 958], "kinetic_energy_percent": {"O": 82, "Al": 14}}], "zero_point_energy_meV_per_atom": 79.1, "vibrational_free_energy_meV_per_atom": {"50 K": 79, "100 K": 77, "200 K": 68, "298 K": 53, "600 K": -28, "1000 K": -189}, "vibrational_entropy_J_per_K_mol_atoms": {"50 K": 1.5, "100 K": 5.0, "200 K": 12.2, "298 K": 18.4, "600 K": 32.4, "1000 K": 44.3}, "isochoric_heat_capacity_J_per_K_mol_atoms": {"50 K": 3.1, "100 K": 7.3, "200 K": 13.6, "298 K": 17.4, "600 K": 22.3, "1000 K": 23.9}, "isochoric_specific_heat_at_298_K_J_per_g_K": 0.562, "mean_on_site_force_constant_N_per_m": {"Sr": 105, "Al": 455, "Ge": 633, "O": 286}, "rms_displacement_along_one_axis_at_298_K_Å": {"Sr": 0.104, "Al": 0.08, "Ge": 0.082, "O": 0.104}, "rms_displacement_along_one_axis_at_0_K_Å": {"Sr": 0.044, "Al": 0.044, "Ge": 0.038, "O": 0.06}, "rms_displacement_by_axis_at_298_K_Å": {"Sr": {"a": 0.119, "b": 0.111, "c": 0.084}, "Al": {"a": 0.084, "b": 0.084, "c": 0.074}, "Ge": {"a": 0.091, "b": 0.083, "c": 0.077}, "O": {"a": 0.107, "b": 0.113, "c": 0.094}}}, "structure": {"cell": {"a": 9.625, "b": 10.931, "c": 5.618, "beta": 110.07}, "sites": [["Sr", "4e", 0, 0.1542, 0.25], ["Al", "8f", 0.2362, 0.08, 0.8419], ["Ge", "4e", 0, 0.6947, 0.25], ["O", "8f", 0.0779, 0.3739, 0.0439], ["O", "8f", 0.1354, 0.2117, 0.698], ["O", "8f", 0.179, 0.0229, 0.0849]], "relaxed_in": "r²SCAN", "starting_structure": "a calculated one from the Alexandria database"}, "ground_state": {"method": "r²SCAN", "program": "dft", "energy_above_hull_meV_per_atom": 60, "magnetic_order": "none"}, "notes_on_the_results": {"notes": ["The zone's boundary is listed only where a wave doubles the cell. The softest mode there has 58% of its kinetic energy on O, 29% on Sr and 12% on Al. O moves furthest."]}, "run_times": {"this_property": ["r²SCAN single point (20 atoms, 4×4×4 k-mesh): 24 s on 4 vCPUs (AMD EPYC).", "r²SCAN single point, 141 runs: from 7 s (20 atoms, 4×4×4 k-mesh) to 27 s (40 atoms, 32 k-points) on 16 vCPUs (AMD EPYC), summing to 41 min.", "r²SCAN DFPT permittivity and Born charges with their ground state (20 atoms, 36 k-points, further k-points of its own for the field's response): 18 s on 16 vCPUs (AMD EPYC).", "phonopy, phonon spectrum and thermal properties from given force constants (20 atoms): 5 s on 4 vCPUs (AMD EPYC).", "phonopy, phonon density of states from given force constants (20 atoms): 3 s on 4 vCPUs (AMD EPYC).", "phonopy, phonon dispersion from given force constants (20 atoms): 2 s on 4 vCPUs (AMD EPYC).", "Together these used 11 vCPU-hours."]}}